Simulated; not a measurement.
{"formula": "Ca3Fe2O5Br2", "space_group": "I4/mmm", "property": "magnetocrystalline anisotropy and orbital moments", "method": {"name": "r²SCAN with spin–orbit coupling, in the projected form, by second variation", "program": "dft", "known_error": "On insulators with first-row d³ or high-spin d⁵ ions in our tests, it missed the measured anisotropy by up to 0.35 meV per magnetic atom. On eight of those in the DFT code, second variation missed by up to 0.13 meV, which was half of that crystal's measured value, and gave the wrong sign for one with a tiny anisotropy. r²SCAN has no unique form for spins that can tilt. On 60 random magnets with small cells, in the DFT code but with older PAW data and coarser k-meshes, the spin–orbit part in its multicollinear form, which we trust less, differed from the projected form's by a median of 21%, and had the other sign for 6. In the projected form, second variation came within 10% of self-consistent runs for 56 of the 58 of those that had both."}, "notes": ["Spin–orbit coupling is added to the collinear state by second variation. In r²SCAN the spin moments within atomic spheres are Fe ±3.60 μB. This calculation leaves out the U, so its moments and gap differ from the ground state's. Without spin–orbit coupling, and on a rough k-mesh, the gap is about 1.9 eV.", "The anisotropy is for 0 K, and includes the dipolar energy. We haven't tested the orbital moments against measurements.", "The remaining notes are on the crystal's structure and ground state.", "In our tests on oxides, the gap in r²SCAN with a U missed measured ones by 0.5 eV on average, and was about as often too wide as too narrow.", "r²SCAN+U+rVV10 can choose the wrong magnetic order, or give one to a crystal that really has none."], "caution": "Some of these results are doubtful; see the notes after them.", "structure": {"cell": {"a": 3.867, "c": 24.987}, "sites": [["Ca", "2a", 0, 0, 0], ["Ca", "4e", 0, 0, 0.1412], ["Fe", "4e", 0, 0, 0.4248], ["O", "2b", 0, 0, 0.5], ["O", "8g", 0, 0.5, 0.0849], ["Br", "4e", 0, 0, 0.3037]], "relaxed_in": "r²SCAN+U+rVV10 (U = 2.5 eV on Fe)", "starting_structure": "a calculated one from the Materials Project"}, "values": {"anisotropy_constant_MJ_per_m3": -0.3, "anisotropy_energy_meV_per_magnetic_atom": -0.18, "easy_plane_at_right_angles_to": "c", "direction_is_clear_of_the_known_error": false, "orbital_moments_μB": {"spins along c": {"Fe": 0.016}, "spins along [110]": {"Fe": 0.017}}}, "ground_state": {"method": "r²SCAN+U+rVV10", "program": "dft", "energy_above_hull_meV_per_atom": 8, "magnetic_order": "antiferromagnetic"}, "notes_on_the_results": {"notes": ["In the calculated order, spins are opposed in all of the Fe–Fe pairs at 3.76 Å and in all at 3.87 Å. The real crystal's pattern can be another.", "The spins come out lying in the plane at right angles to c. Along c they cost 0.177 meV per magnetic atom more, so K = −0.304 MJ/m³. In our tests on insulators semilocal functionals have missed by as much as this K, so which direction is easiest is in some doubt. The order has less symmetry than the crystal, and this is for the domain whose spins are reversed by the shortest step along [1 −1 1] and kept by that along [111].", "In meV per magnetic atom, the energy along [110] less that along c is made of −0.188 from spin–orbit coupling in second variation and +0.010 from the dipolar fields between the atoms (without a sample's shape). Half the change in each element's spin–orbit energy is Ca −0.001, Fe −0.197, O +0.013, Br −0.005. That splits what two elements cause together equally between them, and would add up to the first part if second order were exact.", "Orbital moments are means over a site's atoms, projected on orthogonalised (Löwdin) atomic orbitals, in second variation, and positive where parallel to the atom's spin.", "The dipolar part is summed over the spin density of the run without spin–orbit coupling. It leaves out each atom's field on itself, taking an atom to be all the points that lie nearest to it. With touching spheres as the atoms, it would be +0.023 meV per magnetic atom, in place of +0.010.", "In its projected form, r²SCAN sees the spin density only along the direction that is being tested, so a tilt of the spins away from that direction has no exchange field.", "The finest k-mesh has 288 points, with a smearing of 0.05 eV. The directions are compared by their free energies at that smearing. The PAW data and the cutoff, of 594 eV, are the defaults of the DFT code."]}, "run_times": {"this_property": ["r²SCAN single point (24 atoms, 36 k-points, spin-polarised): 15 s on 4 vCPUs (Intel Xeon).", "NumPy and SciPy, dipolar sum over the spin density: 14 s on 4 vCPUs (Intel Xeon).", "r²SCAN single point with force-theorem magnetic anisotropy, continued from the converged state, 2 runs (24 atoms, 36 k-points, spin-polarised): 62 s and 3.4 min (288-point k-mesh for the non-self-consistent bands) on 4 vCPUs (Intel Xeon).", "Together these used 20 vCPU-minutes."]}}